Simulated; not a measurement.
{"formula": "TiFePd4", "space_group": "Cmmm", "property": "Bader charges", "method": {"name": "r²SCAN, with Bader's analysis of the density", "program": "our DFT code", "known_error": "In our tests on over 100 crystals, our DFT code's and VASP's mean charges of an element differed by 0.01 e in the median, and by about 0.3 e at most, in perchlorates, where our DFT code's match a calculation with all the electrons."}, "notes": ["A Bader charge is not an oxidation state: in a salt it's usually smaller, and in an alloy it also counts how the atoms share the space.", "Our own script averages the atoms' charges, and gives any maximum of the density on a bond between two like atoms of a non-metal or metalloid to those atoms.", "Electrons between the atoms, as in an electride, count as an atom's unless the density has a maximum there.", "The remaining notes are on the crystal's structure and ground state.", "r²SCAN puts the magnetic metals Cr, Fe and Co too low in energy beside many of their compounds, so one that has been made can seem unstable, most of all where that element is among its competing phases.", "r²SCAN can give a metal moments that are too large, or that the real one lacks, and can choose the wrong order."], "structure": {"cell": {"a": 3.899, "b": 11.39, "c": 3.935}, "sites": [["Ti", "2a", 0, 0, 0], ["Fe", "2c", 0.5, 0, 0.5], ["Pd", "4i", 0, 0.3429, 0], ["Pd", "4j", 0, 0.1598, 0.5]], "relaxed_in": "r²SCAN", "starting_structure": "a calculated one from the Alexandria database"}, "values": {"mean_charges_e": {"Ti": 1.53, "Fe": 0.41, "Pd": -0.49}, "mean_basin_volumes_Å3": {"Ti": 9.3, "Fe": 11.6, "Pd": 16.6}}, "ground_state": {"method": "r²SCAN", "program": "our DFT code", "energy_above_hull_meV_per_atom": 73, "magnetic_order": "ferromagnetic"}, "run_times": {"this_property": ["Our DFT code, r²SCAN single point with Bader charges (6 atoms, 972 k-points, spin-polarised): 77 s on 4 vCPUs (AMD EPYC)."]}}